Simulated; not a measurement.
{"material": "amorphous Hf₀.₈Zr₀.₂O₂ on Si", "family": "amorphous oxides melted in DFT on cubic channels", "design": {"channel": "Si", "host": "Hf", "guest": "Zr", "share": 0.2, "nitrogen": 0}, "what": "one periodic stack of amorphous Hf₀.₈Zr₀.₂O₂ and Si(001), with two interfaces", "formula": "Hf28Zr7O86Si88", "method": "A stack is periodic, with two abrupt interfaces on Si(001), and has no native oxide, interlayer, hydrogen or fixed charge. The insulator has just enough extra anions to take the electrons of the faces' cut bonds. The insulator was first melted and quenched between the faces by the learned potential PET-MAD. It was melted again by Langevin dynamics in r²SCAN (420 eV, Γ point, steps of 3 fs, every mass set to 25 u), for 3.6 ps at 4500 K, and cooled over 8.1 ps. The channel was held as the potential had left it, and its outer three planes were freed below 1100 K. Then r²SCAN relaxed it for up to about eight steps at one k-point, with the channel's inner planes held, and lined up the two sides by the potentials at their atoms. The insulator's edges are medians over 6 cells of the glass alone, which PET-MAD quenched and r²SCAN relaxed. They are from PBE0 with 1/ε∞ of exact exchange, in one snapshot of PET-MAD's zero-point and 300 K vibrations. The channel's edges are HSE06's at r²SCAN's lattice, with the valence edge raised as spin–orbit coupling raises r²SCAN's. The code is our DFT code, but for the channel's lattice and spin–orbit shift and the glass's ε∞, which are VASP's.", "check_against_measurements": {"summary": "This method failed its check, on eight pairs whose measured values were already known, all by internal photoemission in one group. The insulator's conduction edge over the channel's valence edge was 0.46 eV off about its mean miss (root mean square), where 0.35 was asked. The same stacks gave about 0.6 without the DFT melt, and one value for every pair would give 0.22. The edge lay 0.4 eV too low on silicon, on average, with ZrO₂'s 0.9 eV too low, and 0.4 eV too high on Ge and GaAs. Barriers for holes weren't scored. The channel's gap, which the barrier for electrons subtracts, is unchecked, as are the density, the permittivity and the bonds.", "properties": {}}, "caveats": ["The channel's faces keep much of the shape that the potential gave them. In trials, about three quarters of silicon's bonds to the insulator outlasted the DFT melt, and a third of Ge's and GaAs's. A silica-rich glass may melt only in part, as half or more of a silica layer's bonds outlasted it too.", "A stack has a gap if r²SCAN gives it over 0.3 eV at its one k-point. The others are averaged in, and the mean is unsound if they are the majority.", "By our own rule, a cell is partly crystallised if its cations' strongest Bragg peak is over half a perfect crystal's. Glassy ones have 0.15 to 0.4 of it, and some lie between.", "The hybrid's gaps of these glasses can miss those of real films by about 2 eV either way. Silica's is 9.9 eV against a measured 8.9 (Afanas'ev and Stesmans, 2000)."], "against_photoemission": "This very pair wasn't compared. In the check's HfO₂ on Si, the insulator's conduction edge over the channel's valence edge is 0.22 eV below the median of 3 series of measurements (whose values span 0.1 eV), and the barrier for holes is 0.84 eV above the median of 6 series of measurements (whose values span 0.6 eV). In the check's Hf₀.₉Si₀.₁O₂ on Si, without the DFT melt, the insulator's conduction edge over the channel's valence edge is 0.25 eV below one group's measured value, and the barrier for holes is 0.63 eV above one group's measured value. This design may miss by another amount.", "this_stack": {"electron_barrier_ev": 1.413, "hole_barrier_ev": 3.537, "r2scan_gap_at_one_k_point_ev": 1.102}, "mean_of_all_stacks": {"electron_barrier_ev": 1.393, "hole_barrier_ev": 3.556, "percent_with_a_gap": 100.0}, "partly_crystallised": false, "strongest_bragg_peak_of_the_cations": 0.323, "mean_atom_of_the_channel_faces": {"bonds_to_insulator_anions": 2.0, "bonds_to_insulator_cations": 0.0, "bonds_along_the_face": 0.0, "share_with_under_four_bonds": 0.0}, "largest_force_left_ev_angstrom": 0.104, "without_the_dft_melt": {"electron_barrier_ev": 1.715, "hole_barrier_ev": 3.236}, "share_of_face_bonds_that_outlasted_the_dft_melt": 0.69, "share_of_insulator_bonds_that_outlasted_it": 0.23, "oxygen_oxygen_bonds": 0, "structure_from_learned_potential": {"lattice_angstrom": [[10.88, 0.0, 0.0], [0.0, 10.88, 0.0], [0.0, 0.0, 29.564]], "sites_fractional": [["Si", 0.9701, 0.9755, 0.4608], ["Si", 0.2522, 0.2665, 0.4679], ["Si", 0.9802, 0.4655, 0.4628], ["Si", 0.2647, 0.7657, 0.4576], ["Si", 0.4726, 0.9703, 0.4609], ["Si", 0.7655, 0.267, 0.4631], ["Si", 0.4563, 0.4798, 0.4641], ["Si", 0.7723, 0.7646, 0.4609], ["Si", 0.1202, 0.3655, 0.4148], ["Si", 0.3655, 0.123, 0.4198], ["Si", 0.118, 0.8741, 0.4151], ["Si", 0.3675, 0.6202, 0.4125], ["Si", 0.6166, 0.3767, 0.4204], ["Si", 0.8677, 0.1227, 0.4153], ["Si", 0.6226, 0.869, 0.4157], ["Si", 0.8793, 0.6195, 0.4172], ["Si", 0.9964, 0.2433, 0.3683], ["Si", 0.2458, 0.0009, 0.3698], ["Si", 0.9992, 0.7452, 0.3688], ["Si", 0.2427, 0.4946, 0.3679], ["Si", 0.4961, 0.2478, 0.3719], ["Si", 0.7446, 0.9977, 0.3688], ["Si", 0.4992, 0.7453, 0.3684], ["Si", 0.7453, 0.4991, 0.3711], ["Si", 0.125, 0.125, 0.322], ["Si", 0.375, 0.375, 0.322], ["Si", 0.125, 0.625, 0.322], ["Si", 0.375, 0.875, 0.322], ["Si", 0.625, 0.125, 0.322], ["Si", 0.875, 0.375, 0.322], ["Si", 0.625, 0.625, 0.322], ["Si", 0.875, 0.875, 0.322], ["Si", 0.0, 0.0, 0.276], ["Si", 0.25, 0.25, 0.276], ["Si", 0.0, 0.5, 0.276], ["Si", 0.25, 0.75, 0.276], ["Si", 0.5, 0.0, 0.276], ["Si", 0.75, 0.25, 0.276], ["Si", 0.5, 0.5, 0.276], ["Si", 0.75, 0.75, 0.276], ["Si", 0.125, 0.375, 0.23], ["Si", 0.375, 0.125, 0.23], ["Si", 0.125, 0.875, 0.23], ["Si", 0.375, 0.625, 0.23], ["Si", 0.625, 0.375, 0.23], ["Si", 0.875, 0.125, 0.23], ["Si", 0.625, 0.875, 0.23], ["Si", 0.875, 0.625, 0.23], ["Si", 0.0, 0.25, 0.184], ["Si", 0.25, 0.0, 0.184], ["Si", 0.0, 0.75, 0.184], ["Si", 0.25, 0.5, 0.184], ["Si", 0.5, 0.25, 0.184], ["Si", 0.75, 0.0, 0.184], ["Si", 0.5, 0.75, 0.184], ["Si", 0.75, 0.5, 0.184], ["Si", 0.125, 0.125, 0.138], ["Si", 0.375, 0.375, 0.138], ["Si", 0.125, 0.625, 0.138], ["Si", 0.375, 0.875, 0.138], ["Si", 0.625, 0.125, 0.138], ["Si", 0.875, 0.375, 0.138], ["Si", 0.625, 0.625, 0.138], ["Si", 0.875, 0.875, 0.138], ["Si", 0.9948, 0.0011, 0.0948], ["Si", 0.2548, 0.2526, 0.0911], ["Si", 0.0029, 0.4974, 0.0912], ["Si", 0.2529, 0.7518, 0.0942], ["Si", 0.4999, 0.0007, 0.09], ["Si", 0.7512, 0.2516, 0.0925], ["Si", 0.5029, 0.4959, 0.0923], ["Si", 0.7542, 0.7516, 0.0902], ["Si", 0.1369, 0.3815, 0.0443], ["Si", 0.3823, 0.1345, 0.0428], ["Si", 0.1238, 0.8798, 0.0524], ["Si", 0.38, 0.6279, 0.0497], ["Si", 0.6326, 0.3768, 0.0451], ["Si", 0.8822, 0.1312, 0.0481], ["Si", 0.6307, 0.8802, 0.0431], ["Si", 0.8845, 0.6258, 0.0445], ["Si", 0.0237, 0.2392, 0.0022], ["Si", 0.2173, 0.0309, 0.0086], ["Si", 0.04, 0.7313, 0.0038], ["Si", 0.2508, 0.5267, 0.9991], ["Si", 0.5312, 0.2419, 0.9948], ["Si", 0.741, 0.0318, 0.0014], ["Si", 0.5241, 0.7244, 0.0036], ["Si", 0.7389, 0.5215, 0.9996], ["O", 0.3304, 0.4844, 0.9559], ["Hf", 0.3722, 0.8964, 0.9207], ["O", 0.0971, 0.2194, 0.6031], ["O", 0.2046, 0.5185, 0.6767], ["O", 0.3566, 0.3733, 0.4792], ["O", 0.1279, 0.6057, 0.8187], ["O", 0.6152, 0.8537, 0.8324], ["O", 0.7974, 0.005, 0.951], ["O", 0.7145, 0.8918, 0.7495], ["O", 0.757, 0.2397, 0.6946], ["O", 0.0356, 0.9526, 0.6013], ["O", 0.6266, 0.6198, 0.9936], ["Zr", 0.3547, 0.4429, 0.7118], ["Hf", 0.4314, 0.4243, 0.9009], ["O", 0.6707, 0.3959, 0.7724], ["O", 0.9776, 0.0634, 0.695], ["O", 0.1511, 0.3633, 0.7975], ["O", 0.9192, 0.7784, 0.8547], ["Hf", 0.8937, 0.3969, 0.9062], ["Hf", 0.5839, 0.756, 0.7576], ["O", 0.6722, 0.133, 0.7668], ["Hf", 0.6489, 0.5515, 0.6552], ["O", 0.4717, 0.5555, 0.5133], ["Zr", 0.4552, 0.9705, 0.8264], ["O", 0.5664, 0.1173, 0.849], ["O", 0.9, 0.2567, 0.7859], ["Hf", 0.9459, 0.6247, 0.8049], ["Hf", 0.7874, 0.0535, 0.7212], ["Hf", 0.6099, 0.6405, 0.5539], ["O", 0.5259, 0.0204, 0.5082], ["O", 0.7459, 0.7809, 0.9193], ["O", 0.7215, 0.6977, 0.5066], ["Hf", 0.1601, 0.4399, 0.8575], ["O", 0.5421, 0.9555, 0.9133], ["O", 0.7968, 0.0016, 0.8623], ["O", 0.1631, 0.8592, 0.7133], ["O", 0.3176, 0.626, 0.7399], ["O", 0.3233, 0.5357, 0.8596], ["O", 0.5773, 0.6645, 0.7014], ["Zr", 0.1098, 0.186, 0.6725], ["O", 0.7946, 0.2341, 0.883], ["O", 0.5483, 0.3653, 0.8485], ["O", 0.2587, 0.7169, 0.6099], ["O", 0.8684, 0.8724, 0.477], ["Hf", 0.6502, 0.5168, 0.8248], ["O", 0.0483, 0.7009, 0.6663], ["O", 0.2197, 0.8445, 0.8077], ["O", 0.2638, 0.4612, 0.5751], ["O", 0.1899, 0.0768, 0.7388], ["O", 0.029, 0.0328, 0.506], ["Hf", 0.0041, 0.5122, 0.6703], ["Hf", 0.3115, 0.6224, 0.5528], ["O", 0.5792, 0.2135, 0.6024], ["Hf", 0.8052, 0.8676, 0.8088], ["O", 0.8375, 0.8815, 0.6726], ["O", 0.2788, 0.9812, 0.559], ["Hf", 0.0945, 0.9312, 0.7736], ["Hf", 0.9036, 0.8802, 0.911], ["O", 0.9531, 0.2983, 0.9608], ["O", 0.7433, 0.6775, 0.7952], ["O", 0.1291, 0.1097, 0.8198], ["O", 0.8101, 0.5013, 0.6766], ["Hf", 0.5909, 0.7521, 0.8929], ["O", 0.3726, 0.8624, 0.4734], ["Hf", 0.1248, 0.0674, 0.56], ["O", 0.4435, 0.8849, 0.7631], ["Hf", 0.3389, 0.9959, 0.706], ["O", 0.519, 0.4088, 0.6788], ["Hf", 0.6767, 0.0995, 0.9022], ["Hf", 0.247, 0.2298, 0.7737], ["O", 0.1473, 0.6336, 0.989], ["Hf", 0.9236, 0.1483, 0.8381], ["Zr", 0.3068, 0.6759, 0.8099], ["O", 0.7646, 0.9936, 0.5786], ["O", 0.2797, 0.3041, 0.8856], ["O", 0.0233, 0.0296, 0.8943], ["O", 0.9959, 0.8033, 0.9594], ["O", 0.447, 0.1393, 0.6999], ["O", 0.6762, 0.7158, 0.6146], ["O", 0.5326, 0.9603, 0.6025], ["O", 0.2192, 0.6989, 0.5043], ["O", 0.7177, 0.208, 0.5099], ["O", 0.5713, 0.5699, 0.8885], ["Hf", 0.5512, 0.2441, 0.7947], ["O", 0.8688, 0.3703, 0.477], ["O", 0.8296, 0.4985, 0.8461], ["Zr", 0.8411, 0.3643, 0.738], ["O", 0.0366, 0.5044, 0.9001], ["O", 0.637, 0.1342, 0.9802], ["O", 0.5044, 0.2929, 0.9444], ["O", 0.9993, 0.332, 0.6931], ["O", 0.7809, 0.4756, 0.9506], ["O", 0.2562, 0.945, 0.9665], ["Zr", 0.6325, 0.0995, 0.5538], ["Hf", 0.3719, 0.8806, 0.6009], ["O", 0.0523, 0.4837, 0.5104], ["O", 0.1849, 0.2361, 0.5175], ["O", 0.2418, 0.2917, 0.7071], ["O", 0.3971, 0.7946, 0.8642], ["O", 0.505, 0.6311, 0.8006], ["O", 0.2334, 0.0435, 0.6525], ["O", 0.47, 0.7548, 0.9525], ["O", 0.9439, 0.5219, 0.7494], ["O", 0.3954, 0.1243, 0.7929], ["O", 0.9156, 0.0125, 0.7863], ["Hf", 0.1694, 0.1395, 0.8849], ["O", 0.966, 0.7901, 0.7716], ["Zr", 0.0135, 0.8914, 0.6614], ["Hf", 0.697, 0.8992, 0.6275], ["Hf", 0.2348, 0.7044, 0.6801], ["O", 0.3764, 0.8406, 0.6701], ["O", 0.6581, 0.0363, 0.6735], ["O", 0.1287, 0.1368, 0.9835], ["O", 0.4567, 0.74, 0.5661], ["Hf", 0.5857, 0.2159, 0.6671], ["O", 0.009, 0.4655, 0.6079], ["Hf", 0.11, 0.3827, 0.5622], ["O", 0.0346, 0.2756, 0.8731], ["O", 0.6181, 0.4964, 0.592], ["O", 0.401, 0.3522, 0.7686], ["O", 0.3198, 0.0288, 0.8774]]}, "structure_after_r2scan_melt": {"lattice_angstrom": [[10.88, 0.0, 0.0], [0.0, 10.88, 0.0], [0.0, 0.0, 29.564]], "sites_fractional": [["Si", 0.9618, 0.9748, 0.4561], ["Si", 0.2597, 0.2594, 0.464], ["Si", 0.9834, 0.4859, 0.4669], ["Si", 0.2753, 0.7713, 0.4541], ["Si", 0.4837, 0.9743, 0.4556], ["Si", 0.7694, 0.2806, 0.4607], ["Si", 0.4593, 0.4802, 0.463], ["Si", 0.7631, 0.7592, 0.4579], ["Si", 0.1231, 0.3757, 0.418], ["Si", 0.3754, 0.1261, 0.4163], ["Si", 0.1205, 0.8738, 0.4141], ["Si", 0.3756, 0.6228, 0.4117], ["Si", 0.6208, 0.3873, 0.4187], ["Si", 0.8649, 0.1285, 0.414], ["Si", 0.6262, 0.8705, 0.4125], ["Si", 0.8797, 0.6242, 0.4154], ["Si", 0.0002, 0.2498, 0.3704], ["Si", 0.2477, 0.0024, 0.3686], ["Si", 0.9998, 0.7486, 0.368], ["Si", 0.2424, 0.4974, 0.3685], ["Si", 0.5021, 0.2533, 0.3693], ["Si", 0.7459, 0.9993, 0.367], ["Si", 0.5022, 0.7495, 0.3661], ["Si", 0.7474, 0.5034, 0.3697], ["Si", 0.125, 0.125, 0.322], ["Si", 0.375, 0.375, 0.322], ["Si", 0.125, 0.625, 0.322], ["Si", 0.375, 0.875, 0.322], ["Si", 0.625, 0.125, 0.322], ["Si", 0.875, 0.375, 0.322], ["Si", 0.625, 0.625, 0.322], ["Si", 0.875, 0.875, 0.322], ["Si", 0.0, 0.0, 0.276], ["Si", 0.25, 0.25, 0.276], ["Si", 0.0, 0.5, 0.276], ["Si", 0.25, 0.75, 0.276], ["Si", 0.5, 0.0, 0.276], ["Si", 0.75, 0.25, 0.276], ["Si", 0.5, 0.5, 0.276], ["Si", 0.75, 0.75, 0.276], ["Si", 0.125, 0.375, 0.23], ["Si", 0.375, 0.125, 0.23], ["Si", 0.125, 0.875, 0.23], ["Si", 0.375, 0.625, 0.23], ["Si", 0.625, 0.375, 0.23], ["Si", 0.875, 0.125, 0.23], ["Si", 0.625, 0.875, 0.23], ["Si", 0.875, 0.625, 0.23], ["Si", 0.0, 0.25, 0.184], ["Si", 0.25, 0.0, 0.184], ["Si", 0.0, 0.75, 0.184], ["Si", 0.25, 0.5, 0.184], ["Si", 0.5, 0.25, 0.184], ["Si", 0.75, 0.0, 0.184], ["Si", 0.5, 0.75, 0.184], ["Si", 0.75, 0.5, 0.184], ["Si", 0.125, 0.125, 0.138], ["Si", 0.375, 0.375, 0.138], ["Si", 0.125, 0.625, 0.138], ["Si", 0.375, 0.875, 0.138], ["Si", 0.625, 0.125, 0.138], ["Si", 0.875, 0.375, 0.138], ["Si", 0.625, 0.625, 0.138], ["Si", 0.875, 0.875, 0.138], ["Si", 0.0017, 0.9959, 0.0916], ["Si", 0.255, 0.248, 0.0895], ["Si", 0.0009, 0.4944, 0.089], ["Si", 0.2506, 0.7511, 0.0919], ["Si", 0.4997, 0.999, 0.0905], ["Si", 0.7561, 0.247, 0.0929], ["Si", 0.4994, 0.4975, 0.0928], ["Si", 0.756, 0.7484, 0.0907], ["Si", 0.1341, 0.3753, 0.0401], ["Si", 0.3768, 0.1186, 0.0406], ["Si", 0.1244, 0.8713, 0.0431], ["Si", 0.3702, 0.6172, 0.047], ["Si", 0.6265, 0.3684, 0.0474], ["Si", 0.8797, 0.1214, 0.0457], ["Si", 0.6253, 0.8736, 0.0446], ["Si", 0.8775, 0.6257, 0.041], ["Si", 0.022, 0.2222, 0.9994], ["Si", 0.2256, 0.0133, 0.9951], ["Si", 0.0303, 0.7272, 0.9935], ["Si", 0.2435, 0.5203, 0.9926], ["Si", 0.5313, 0.2264, 0.0001], ["Si", 0.7363, 0.0197, 0.0006], ["Si", 0.5093, 0.729, 0.0045], ["Si", 0.7207, 0.5189, 0.0022], ["O", 0.4904, 0.2908, 0.9546], ["Hf", 0.3689, 0.8524, 0.8961], ["O", 0.3958, 0.3223, 0.6293], ["O", 0.8449, 0.3615, 0.6786], ["O", 0.3706, 0.3612, 0.4771], ["O", 0.7301, 0.1987, 0.803], ["O", 0.7659, 0.9887, 0.8537], ["O", 0.7988, 0.9593, 0.9564], ["O", 0.2001, 0.3625, 0.6805], ["O", 0.6267, 0.4109, 0.7819], ["O", 0.2548, 0.7013, 0.5023], ["O", 0.6076, 0.6201, 0.9856], ["Zr", 0.1783, 0.8422, 0.6335], ["Hf", 0.3923, 0.3545, 0.903], ["O", 0.2863, 0.6621, 0.7764], ["O", 0.8287, 0.0228, 0.6497], ["O", 0.4643, 0.7207, 0.8663], ["O", 0.3097, 0.4725, 0.947], ["Hf", 0.8916, 0.4045, 0.9137], ["Hf", 0.406, 0.0352, 0.7383], ["O", 0.8826, 0.404, 0.7671], ["Hf", 0.3695, 0.6808, 0.7105], ["O", 0.4696, 0.5377, 0.5157], ["Zr", 0.2276, 0.8401, 0.7951], ["O", 0.2182, 0.7456, 0.8641], ["O", 0.9614, 0.2757, 0.9539], ["Hf", 0.0671, 0.6663, 0.8868], ["Hf", 0.6701, 0.8355, 0.7435], ["Hf", 0.4726, 0.3892, 0.5677], ["O", 0.5496, 0.0145, 0.5022], ["O", 0.8411, 0.8716, 0.7228], ["O", 0.6969, 0.6911, 0.501], ["Hf", 0.0129, 0.4053, 0.7099], ["O", 0.2588, 0.9574, 0.9438], ["O", 0.4957, 0.9733, 0.8818], ["O", 0.0321, 0.467, 0.6281], ["O", 0.5808, 0.9629, 0.6947], ["O", 0.2714, 0.2208, 0.903], ["O", 0.1782, 0.699, 0.5879], ["Zr", 0.3765, 0.1138, 0.6087], ["O", 0.0608, 0.5662, 0.8253], ["O", 0.5551, 0.9868, 0.7809], ["O", 0.0715, 0.9323, 0.6857], ["O", 0.8605, 0.8704, 0.4703], ["Hf", 0.3971, 0.3222, 0.7002], ["O", 0.3713, 0.756, 0.6467], ["O", 0.3954, 0.4966, 0.715], ["O", 0.2019, 0.1877, 0.601], ["O", 0.9869, 0.015, 0.8872], ["O", 0.0131, 0.037, 0.5011], ["Hf", 0.6968, 0.6494, 0.5658], ["Hf", 0.9984, 0.6194, 0.5784], ["O", 0.561, 0.7324, 0.7022], ["Hf", 0.009, 0.7571, 0.711], ["O", 0.5827, 0.2667, 0.7008], ["O", 0.1956, 0.2114, 0.5104], ["Hf", 0.1658, 0.0814, 0.893], ["Hf", 0.8477, 0.8708, 0.9007], ["O", 0.8263, 0.2659, 0.8747], ["O", 0.3061, 0.4872, 0.578], ["O", 0.3185, 0.4376, 0.8474], ["O", 0.7121, 0.7802, 0.6191], ["Hf", 0.8786, 0.5881, 0.8014], ["O", 0.3749, 0.8772, 0.4684], ["Hf", 0.0723, 0.1229, 0.555], ["O", 0.2311, 0.0212, 0.7653], ["Hf", 0.1397, 0.1818, 0.7718], ["O", 0.1845, 0.7155, 0.6911], ["Hf", 0.5951, 0.0671, 0.8407], ["Hf", 0.736, 0.3074, 0.7439], ["O", 0.0364, 0.5041, 0.9124], ["Hf", 0.8994, 0.1239, 0.839], ["Zr", 0.5728, 0.6413, 0.9085], ["O", 0.7897, 0.9972, 0.5571], ["O", 0.8054, 0.4965, 0.8531], ["O", 0.9882, 0.7718, 0.9417], ["O", 0.714, 0.7457, 0.9045], ["O", 0.2541, 0.9664, 0.8522], ["O", 0.6148, 0.4773, 0.5887], ["O", 0.705, 0.2242, 0.6091], ["O", 0.8348, 0.5226, 0.5823], ["O", 0.7099, 0.2335, 0.508], ["O", 0.0323, 0.2096, 0.7144], ["Hf", 0.2184, 0.5063, 0.8017], ["O", 0.874, 0.3818, 0.4773], ["O", 0.1449, 0.6321, 0.98], ["Zr", 0.1903, 0.3691, 0.6158], ["O", 0.1399, 0.3745, 0.765], ["O", 0.6343, 0.1222, 0.986], ["O", 0.5346, 0.2316, 0.8594], ["O", 0.7445, 0.6999, 0.7782], ["O", 0.768, 0.4801, 0.9524], ["O", 0.457, 0.7639, 0.9527], ["Zr", 0.6461, 0.1031, 0.5469], ["Hf", 0.9322, 0.0437, 0.7094], ["O", 0.0307, 0.5438, 0.5164], ["O", 0.967, 0.2576, 0.581], ["O", 0.3054, 0.9506, 0.6007], ["O", 0.9257, 0.739, 0.8551], ["O", 0.3875, 0.1138, 0.6763], ["O", 0.9648, 0.0741, 0.7777], ["O", 0.5545, 0.4653, 0.887], ["O", 0.5581, 0.0216, 0.6107], ["O", 0.8766, 0.7425, 0.5578], ["O", 0.9793, 0.5847, 0.7313], ["Hf", 0.6639, 0.3608, 0.8437], ["O", 0.3451, 0.2186, 0.7543], ["Zr", 0.542, 0.8346, 0.6374], ["Hf", 0.8738, 0.8923, 0.6012], ["Hf", 0.3437, 0.6605, 0.5566], ["O", 0.9828, 0.7476, 0.6383], ["O", 0.0915, 0.1854, 0.8374], ["O", 0.1177, 0.1161, 0.9775], ["O", 0.0488, 0.9622, 0.5928], ["Hf", 0.6642, 0.1157, 0.664], ["O", 0.7711, 0.1361, 0.7195], ["Hf", 0.8343, 0.3557, 0.6107], ["O", 0.0675, 0.808, 0.7722], ["O", 0.5115, 0.7276, 0.5761], ["O", 0.4752, 0.209, 0.5587], ["O", 0.3662, 0.8544, 0.7419]]}, "structure_after_r2scan": {"lattice_angstrom": [[10.88, 0.0, 0.0], [0.0, 10.88, 0.0], [0.0, 0.0, 29.564]], "sites_fractional": [["Si", 0.9611, 0.9755, 0.4566], ["Si", 0.2609, 0.2618, 0.4658], ["Si", 0.9826, 0.4911, 0.468], ["Si", 0.278, 0.7762, 0.4586], ["Si", 0.487, 0.9799, 0.4569], ["Si", 0.772, 0.2853, 0.4611], ["Si", 0.4551, 0.4836, 0.4645], ["Si", 0.7609, 0.7634, 0.4587], ["Si", 0.124, 0.3788, 0.4203], ["Si", 0.3733, 0.1281, 0.4169], ["Si", 0.1202, 0.8752, 0.4164], ["Si", 0.3689, 0.6253, 0.4132], ["Si", 0.6181, 0.3867, 0.4195], ["Si", 0.8655, 0.1302, 0.4143], ["Si", 0.6239, 0.871, 0.4119], ["Si", 0.8776, 0.6242, 0.4166], ["Si", 0.0017, 0.2516, 0.3702], ["Si", 0.2483, 0.0012, 0.3697], ["Si", 0.0012, 0.7477, 0.3688], ["Si", 0.2446, 0.4973, 0.3687], ["Si", 0.5009, 0.2529, 0.3705], ["Si", 0.7471, 0.0013, 0.3673], ["Si", 0.4997, 0.7457, 0.3671], ["Si", 0.7483, 0.5022, 0.3698], ["Si", 0.125, 0.125, 0.322], ["Si", 0.375, 0.375, 0.322], ["Si", 0.125, 0.625, 0.322], ["Si", 0.375, 0.875, 0.322], ["Si", 0.625, 0.125, 0.322], ["Si", 0.875, 0.375, 0.322], ["Si", 0.625, 0.625, 0.322], ["Si", 0.875, 0.875, 0.322], ["Si", 0.0, 0.0, 0.276], ["Si", 0.25, 0.25, 0.276], ["Si", 0.0, 0.5, 0.276], ["Si", 0.25, 0.75, 0.276], ["Si", 0.5, 0.0, 0.276], ["Si", 0.75, 0.25, 0.276], ["Si", 0.5, 0.5, 0.276], ["Si", 0.75, 0.75, 0.276], ["Si", 0.125, 0.375, 0.23], ["Si", 0.375, 0.125, 0.23], ["Si", 0.125, 0.875, 0.23], ["Si", 0.375, 0.625, 0.23], ["Si", 0.625, 0.375, 0.23], ["Si", 0.875, 0.125, 0.23], ["Si", 0.625, 0.875, 0.23], ["Si", 0.875, 0.625, 0.23], ["Si", 0.0, 0.25, 0.184], ["Si", 0.25, 0.0, 0.184], ["Si", 0.0, 0.75, 0.184], ["Si", 0.25, 0.5, 0.184], ["Si", 0.5, 0.25, 0.184], ["Si", 0.75, 0.0, 0.184], ["Si", 0.5, 0.75, 0.184], ["Si", 0.75, 0.5, 0.184], ["Si", 0.125, 0.125, 0.138], ["Si", 0.375, 0.375, 0.138], ["Si", 0.125, 0.625, 0.138], ["Si", 0.375, 0.875, 0.138], ["Si", 0.625, 0.125, 0.138], ["Si", 0.875, 0.375, 0.138], ["Si", 0.625, 0.625, 0.138], ["Si", 0.875, 0.875, 0.138], ["Si", 0.0012, 0.9963, 0.0915], ["Si", 0.2537, 0.2503, 0.0895], ["Si", 0.0024, 0.4969, 0.0888], ["Si", 0.2495, 0.7507, 0.0913], ["Si", 0.4977, 0.9983, 0.0911], ["Si", 0.7552, 0.2495, 0.0922], ["Si", 0.5002, 0.4968, 0.0923], ["Si", 0.7542, 0.75, 0.0907], ["Si", 0.1339, 0.3758, 0.0402], ["Si", 0.3779, 0.1226, 0.0418], ["Si", 0.1243, 0.873, 0.0427], ["Si", 0.3719, 0.6199, 0.0468], ["Si", 0.6272, 0.3719, 0.0469], ["Si", 0.8795, 0.1228, 0.0459], ["Si", 0.6266, 0.8756, 0.0455], ["Si", 0.8803, 0.6285, 0.0415], ["Si", 0.0245, 0.2239, 0.9994], ["Si", 0.2285, 0.0159, 0.9967], ["Si", 0.0311, 0.7279, 0.993], ["Si", 0.245, 0.5212, 0.9926], ["Si", 0.5332, 0.225, 0.9994], ["Si", 0.7368, 0.0164, 0.0006], ["Si", 0.5119, 0.7307, 0.0043], ["Si", 0.7239, 0.5228, 0.0024], ["O", 0.488, 0.2903, 0.9545], ["Hf", 0.3703, 0.8594, 0.8978], ["O", 0.3863, 0.3276, 0.6287], ["O", 0.8462, 0.3656, 0.68], ["O", 0.3697, 0.363, 0.4822], ["O", 0.7271, 0.203, 0.8043], ["O", 0.7636, 0.9937, 0.8552], ["O", 0.7986, 0.9522, 0.9571], ["O", 0.1951, 0.3693, 0.679], ["O", 0.6289, 0.4183, 0.7841], ["O", 0.2609, 0.7115, 0.5079], ["O", 0.6118, 0.6215, 0.985], ["Zr", 0.172, 0.8469, 0.6351], ["Hf", 0.3935, 0.3557, 0.9017], ["O", 0.2939, 0.6809, 0.7783], ["O", 0.8264, 0.0332, 0.6506], ["O", 0.4671, 0.7296, 0.8661], ["O", 0.3148, 0.4805, 0.9466], ["Hf", 0.896, 0.4048, 0.9135], ["Hf", 0.4091, 0.0408, 0.7383], ["O", 0.8846, 0.4067, 0.7666], ["Hf", 0.3608, 0.687, 0.7114], ["O", 0.4673, 0.5417, 0.5166], ["Zr", 0.224, 0.8511, 0.7969], ["O", 0.221, 0.7587, 0.8661], ["O", 0.9643, 0.2775, 0.9539], ["Hf", 0.0731, 0.6636, 0.8839], ["Hf", 0.6653, 0.8363, 0.7435], ["Hf", 0.4624, 0.3998, 0.5675], ["O", 0.5579, 0.0202, 0.5029], ["O", 0.8365, 0.8765, 0.7219], ["O", 0.6943, 0.696, 0.5017], ["Hf", 0.0128, 0.4104, 0.7116], ["O", 0.2617, 0.9631, 0.9454], ["O", 0.5002, 0.9783, 0.8846], ["O", 0.0267, 0.4739, 0.6277], ["O", 0.5781, 0.97, 0.6947], ["O", 0.2701, 0.2248, 0.9043], ["O", 0.1662, 0.7087, 0.5883], ["Zr", 0.3852, 0.1239, 0.6103], ["O", 0.0764, 0.5722, 0.8214], ["O", 0.5525, 0.9842, 0.7825], ["O", 0.0649, 0.9414, 0.6863], ["O", 0.861, 0.871, 0.4724], ["Hf", 0.3914, 0.3306, 0.7007], ["O", 0.3708, 0.7192, 0.6413], ["O", 0.365, 0.5005, 0.7274], ["O", 0.2086, 0.1777, 0.601], ["O", 0.9856, 0.0125, 0.8863], ["O", 0.013, 0.0413, 0.5014], ["Hf", 0.6838, 0.6631, 0.5675], ["Hf", 0.9912, 0.6232, 0.5803], ["O", 0.55, 0.7382, 0.7034], ["Hf", 0.001, 0.7659, 0.7119], ["O", 0.5803, 0.2838, 0.6997], ["O", 0.1983, 0.2094, 0.5123], ["Hf", 0.1645, 0.0864, 0.8947], ["Hf", 0.8511, 0.8683, 0.9008], ["O", 0.8225, 0.2656, 0.8768], ["O", 0.2918, 0.4849, 0.577], ["O", 0.3213, 0.4386, 0.8445], ["O", 0.698, 0.7964, 0.6193], ["Hf", 0.887, 0.5911, 0.802], ["O", 0.377, 0.8844, 0.471], ["Hf", 0.0733, 0.1227, 0.5549], ["O", 0.2353, 0.0308, 0.7693], ["Hf", 0.1371, 0.1882, 0.7737], ["O", 0.1802, 0.7278, 0.6914], ["Hf", 0.5965, 0.0696, 0.8419], ["Hf", 0.7325, 0.3151, 0.7449], ["O", 0.0425, 0.5025, 0.9102], ["Hf", 0.8981, 0.1252, 0.8401], ["Zr", 0.5737, 0.647, 0.9081], ["O", 0.8003, 0.0103, 0.5589], ["O", 0.8124, 0.4948, 0.853], ["O", 0.9903, 0.7694, 0.9406], ["O", 0.7172, 0.7469, 0.9027], ["O", 0.261, 0.9776, 0.8546], ["O", 0.5828, 0.5089, 0.5921], ["O", 0.7114, 0.2367, 0.6096], ["O", 0.8201, 0.5263, 0.585], ["O", 0.7172, 0.2434, 0.5098], ["O", 0.0334, 0.2118, 0.7142], ["Hf", 0.2386, 0.509, 0.7952], ["O", 0.8812, 0.3809, 0.4765], ["O", 0.1467, 0.6345, 0.9796], ["Zr", 0.1796, 0.3631, 0.6139], ["O", 0.1363, 0.3774, 0.7653], ["O", 0.6364, 0.1211, 0.9852], ["O", 0.5305, 0.2365, 0.8597], ["O", 0.7511, 0.7025, 0.7774], ["O", 0.7726, 0.4768, 0.9534], ["O", 0.4577, 0.7668, 0.9534], ["Zr", 0.6526, 0.1114, 0.5489], ["Hf", 0.9296, 0.0525, 0.7107], ["O", 0.0204, 0.5453, 0.5183], ["O", 0.9898, 0.2671, 0.5844], ["O", 0.3306, 0.9432, 0.6171], ["O", 0.9266, 0.7341, 0.8539], ["O", 0.401, 0.13, 0.6778], ["O", 0.9666, 0.0777, 0.7787], ["O", 0.5595, 0.47, 0.8867], ["O", 0.5629, 0.0302, 0.6105], ["O", 0.8686, 0.7468, 0.5613], ["O", 0.9806, 0.5908, 0.7313], ["Hf", 0.6668, 0.3633, 0.845], ["O", 0.3386, 0.2252, 0.7527], ["Zr", 0.5208, 0.8428, 0.6358], ["Hf", 0.8702, 0.8979, 0.6035], ["Hf", 0.3414, 0.6647, 0.5639], ["O", 0.9755, 0.7542, 0.6403], ["O", 0.0849, 0.1907, 0.84], ["O", 0.1218, 0.1168, 0.9781], ["O", 0.0533, 0.9633, 0.5928], ["Hf", 0.6626, 0.1239, 0.6645], ["O", 0.7658, 0.1418, 0.7208], ["Hf", 0.8482, 0.3619, 0.6125], ["O", 0.0642, 0.8179, 0.7736], ["O", 0.5071, 0.7521, 0.5721], ["O", 0.4821, 0.2165, 0.5602], ["O", 0.3544, 0.8674, 0.7351]]}, "definitions": "The barrier for holes is the channel's valence edge less the insulator's, and that for electrons is the insulator's conduction edge less the channel's. By our own rule, the glass's valence edge passes over one filled level for every 20 anions, which in oxides usually puts it 0.2 to 0.7 eV under the highest, and with nitrogen can put it further. Its conduction edge passes over up to as many empty levels that are spread over fewer than ten atoms.", "run_times": ["r²SCAN and HSE06 on the channel's crystal in our DFT code (8 atoms): 26 s on 16 vCPUs (Intel Xeon).", "melt, quench and vibrations of the glass with PET-MAD, 6 runs (105 atoms): 1,433 to 2,146 s each on 4 vCPUs (AMD EPYC).", "r²SCAN relaxation of the glass in our DFT code, 6 runs (105 atoms): 159 to 619 s each on 16 vCPUs (AMD EPYC, Intel Xeon).", "levels of the glass in our DFT code, once with HSE06 and twice with dielectric-dependent PBE0, 6 runs (105 atoms): 418 to 557 s each on 16 vCPUs (AMD EPYC).", "melt and quench of the insulator on the channel with PET-MAD, 4 runs (209 atoms): 615 to 1,615 s each on 16 vCPUs (AMD EPYC, Intel Xeon).", "r²SCAN dynamics of the stack in our DFT code, 156 runs (209 atoms): 478 to 2,269 s each on 16 vCPUs (AMD EPYC, Intel Xeon).", "r²SCAN relaxation of the stack in our DFT code, 8 runs (209 atoms): 127 to 247 s each on 16 vCPUs (AMD EPYC, Intel Xeon)."]}